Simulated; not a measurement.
{"formula": "Mo2S3", "space_group": "P2_1/m", "property": "surface energy and work function", "of": {"face": "(2 0 -1)", "terminations": ["S, with half a plane of S at 0.84 Å and Mo at 1.43 Å beneath it as cut", "Mo, with half a plane of S at 0.54 Å, S at 0.97 Å and 2 S at 1.80 Å beneath it as cut"]}, "method": {"name": "r²SCAN on a slab", "program": "dft", "known_error": "In our r²SCAN tests on four faces of Fe and Ni, work functions were 0.25 to 1.0 eV too low, and Fe's mean surface energy matched measurement; other magnets' are untested."}, "notes": ["The slab was started in the crystal's magnetic order, and no other was tried at the face.", "The surface stress is rough: in our test on one face of a metal, it went from 0.8 to 1.9 N/m with the mesh and the thickness.", "The cut isn't flat, but goes round some atoms.", "The cut breaks 10.9 Mo–S (2.58 to 2.70 Å) bonds per nm², for the two new faces together.", "The slab's two sides differ, so its energy and stress are their means, and any pair of numbers is in the order of the terminations.", "The slab is bare and stoichiometric. A learned potential (PET-OMat) chose its cut and starting positions, from which r²SCAN relaxed it, with its middle held. A reconstruction may have been missed, and no other thickness was tried."], "caution": "Some of these results are doubtful; see the notes after them.", "structure": {"cell": {"a": 6.139, "b": 3.208, "c": 8.695, "beta": 102.68}, "sites": [["Mo", "2e", 0.1072, 0.25, 0.1232], ["Mo", "2e", 0.3148, 0.25, 0.511], ["S", "2e", 0.5042, 0.25, 0.3044], ["S", "2e", 0.7266, 0.25, 0.0142], ["S", "2e", 0.9706, 0.25, 0.6578]], "relaxed_in": "r²SCAN", "starting_structure": "a measured one from the Crystallography Open Database", "slab": {"atoms": 40, "thickness_A": 12.2, "surface_cell": {"a": 3.21, "b": 17.12, "gamma": 90.0}}}, "values": {"mean_surface_energy_J_per_m2": 0.6, "work_function_eV": [4.85, 4.26], "mean_tensile_surface_stress_averaged_over_directions_N_per_m": 0.2, "outer_atoms_move_out_from_slab_middle_A": [{"S": -0.06}, {"Mo": -0.33}]}, "ground_state": {"method": "r²SCAN", "program": "dft", "energy_above_hull_meV_per_atom": 63, "magnetic_order": "ferromagnetic"}, "notes_on_the_results": {"notes": ["The final run, on a finer mesh than the relaxation's, leaves forces of up to 0.10 eV/Å, so the moves are rough.", "The remaining notes are on the crystal's structure and ground state.", "DFT often gives a metal weak moments that the real one lacks, so this one's may not be real."]}, "run_times": {"this_property": ["The learned potential PET-OMat, first guess at the structure, which DFT may not use (10 atoms): 6 s on 4 vCPUs (AMD EPYC).", "The learned potential PET-OMat, screening and relaxations of candidate slabs, 3 runs (at most 96 atoms): from 92 s (1 face) to 3.7 min (13 faces) on 16 vCPUs (AMD EPYC), summing to 6.8 min.", "r²SCAN relaxation in a fixed cell, 3 runs (spin-polarised, cell with vacuum): from 4.5 min (30 atoms, 36 k-points, 5 steps) to 22 min (40 atoms, 36 k-points, 6 steps) on 16 vCPUs, summing to 32 min.", "r²SCAN single point, 6 runs (spin-polarised): from 43 s (10 atoms, 1,224 k-points) to 35 min (40 atoms, 68 k-points, cell with vacuum) on 16 vCPUs, summing to 43 min.", "Together these used 22 vCPU-hours.", "These runs were for 3 cuts of its faces together."]}}